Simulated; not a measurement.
{"formula": "RbFeMo2O8", "space_group": "P-3m1", "property": "relaxed structure and ground state", "method": {"name": "rev-vdW-DF2", "program": "VASP 6.6.1", "in_general": "The crystal is relaxed with density functional theory in VASP, a plane-wave PAW code, using rev-vdW-DF2, a nonlocal van der Waals functional, with spin. DFT starts from a learned potential's guess (PET-MAD or PET-OMat) where that lies near the starting structure, and from the starting structure too where the guess goes far. A few collinear magnetic orders are tried wherever a moment survives, and the relaxation keeps the starting symmetry unless such an order lowers it. All this is at 0 K, for perfectly ordered crystals, without zero-point energy, spin–orbit coupling or a Hubbard U. VASP gives the energies, forces and stresses, and our own optimiser moves the atoms and the cell, with the stress corrected for the finite cutoff.", "caveats": ["This functional's exchange is a GGA's, which makes a magnetic insulator's gap far too narrow, or closes it. In our test rev-vdW-DF2 gave NiCl₂ 1.0 eV, where HSE06 gave 4.2."]}, "notes": ["This functional's exchange is a GGA's, which makes a magnetic insulator's gap far too narrow, or closes it. In our test rev-vdW-DF2 gave NiCl₂ 1.0 eV, where HSE06 gave 4.2."], "caution": "Some of these results are doubtful; see the notes after them.", "values": {"volume_Å3_per_atom": 17.48, "density_g_per_cm3": 3.65, "formation_energy_eV_per_atom": -1.974, "band_gap_eV": 1.08, "least_direct_gap_eV": 1.12, "magnetic_order": "antiferromagnetic", "net_spin_moment_μB_per_formula_unit": 0.0, "largest_atomic_spin_moment_μB": 3.76}, "structure": {"cell": {"a": 5.722, "c": 7.4}, "sites": [["Rb", "1a", 0, 0, 0], ["Fe", "1b", 0, 0, 0.5], ["Mo", "2d", "1/3", "2/3", 0.2644], ["O", "2d", "1/3", "2/3", 0.0298], ["O", "6i", 0.1618, 0.8382, 0.3399]], "relaxed_in": "rev-vdW-DF2", "starting_structure": "a calculated one from the Materials Project", "before_relaxation": {"space_group": "P-3m1", "cell": {"a": 5.788, "c": 7.877}, "sites": [["Rb", "1a", 0, 0, 0], ["Fe", "1b", 0, 0, 0.5], ["Mo", "2d", "1/3", "2/3", 0.2791], ["O", "2d", "1/3", "2/3", 0.0568], ["O", "6i", 0.1614, 0.8386, 0.3486]]}}, "notes_on_the_results": {"notes": ["Relaxed RbFeMo₂O₈: space group P-3m1, 12 atoms in the primitive cell, 17.48 Å³ per atom, 3.65 g/cm³", "Neighbours: Rb has 12 O (6 at 2.98 and 6 at 3.31 Å). Fe has 6 O at 1.99 Å [FeO₆ octahedron]. Mo has 4 O (1 at 1.74 and 3 at 1.79 Å) [MoO₄ tetrahedron]. O1 has 1 Mo at 1.74 Å and 3 Rb at 3.31 Å. O2 has 1 Mo at 1.79 Å, 1 Fe at 1.99 Å (Mo–O–Fe 162°) and 1 Rb at 2.98 Å. The shortest Rb–Fe distance is 3.70 Å, Fe–Mo 3.74 Å and Rb–Mo 3.84 Å.", "Formation energy: −1.974 eV per atom, from bcc Rb (space group Im-3m), ferromagnetic bcc Fe (space group Im-3m), bcc Mo (space group Im-3m) and O₂ molecules.", "Magnetism: antiferromagnetic, with no net moment. Spins are opposed in 2/3 of the Fe–Fe pairs at 5.72 Å and in none at 7.40 Å. The spins form alternating (100) layers, 5.0 Å apart. The moments within atomic spheres, whose radii are about 0.4 of each atom's shortest bond and so grow with it, are Fe ±3.76, O2 ±0.08 μB.", "This is the lowest state found from five collinear starts. On the structure relaxed from parallel spins, rougher runs with fewer k-points give the states these energies in meV per Fe, by the share of Fe–Fe pairs that are opposed: this order (2/3 at 5.72 Å and none at 7.40 Å), −15.7; 2/3 at 5.72 Å and all at 7.40 Å, −9.9; parallel, 0; none at 5.72 Å and all at 7.40 Å, +2.8. With the full k-points, and relaxed only where that promised a gain, this state lies 14.6 meV per Fe below parallel spins. Relaxing this order promised next to no gain, so its structure is the one to which the parallel start relaxed. The list leaves out the state without moments, which lies at +1076.", "By our own fit to the orders' energies, the Fe–Fe pairs at 5.72 Å favour opposed spins, yet this order has 1/3 of them parallel. So a non-collinear order, which this search leaves out, is likely to be lower.", "Band gap (rev-vdW-DF2): 1.08 eV, indirect. The least direct gap is 1.12 eV. That is in the zone of the magnetic cell, which is twice as large as the crystal's primitive cell and folds its bands."]}, "run_times": {"this_calculation": ["VASP, rev-vdW-DF2 single point, 7 runs (12 atoms): from 42 s (48 k-points, light settings) to 2.9 min (144 k-points, spin-polarised) on 16 vCPUs, summing to 10 min.", "VASP, rev-vdW-DF2 single point, 4 runs (24 atoms, spin-polarised): from 3.6 min (32 k-points, light settings) to 7.8 min (24 k-points, light settings) on 32 vCPUs, summing to 24 min.", "The learned potential PET-OMat, finite-difference Hessian to precondition DFT's relaxation, 3 runs (12 atoms): 8 s each on 4 vCPUs (Intel Xeon), summing to 24 s.", "VASP, rev-vdW-DF2 relaxation, 3 runs (12 atoms): from 2.8 min (108 k-points, 3 steps) to 6.6 min (48 k-points, spin-polarised, 6 steps) on 16 vCPUs (AMD EPYC), summing to 14 min.", "VASP, rev-vdW-DF2 single point with band energies (24 atoms, 72 k-points, bands at 114 k-points, spin-polarised): 61 min on 32 vCPUs (AMD EPYC).", "Together these used 52 vCPU-hours."]}}